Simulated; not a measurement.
{"material": "amorphous SiO₂/largely crystalline HfO₂ with an oxide layer of 75% Li and 25% Pr", "family": "dipole layers between amorphous silica and largely crystalline hafnia", "design": {"dopant": "Pr", "codopant": "Li", "share": 75}, "added_cations_1e14_per_cm2": {"Li": 5.44, "Pr": 1.81}, "method": "Learned potentials made this structure. NEP89 quenched the two films, and PET-MAD relaxed them, and then, with every mass set to 25 u, melted the middle of the stack at 5000 K, held it at 3200 K for 4.5 ps, cooled it to 1400 K in 9 ps and then to 100 K, and relaxed it. r²SCAN in our DFT code at 500 eV (PAW, Γ point, dipole correction) then relaxed it for up to 12 steps, towards 0.12 eV/Å. Atoms tagged 0 stayed where the potentials put them, and those tagged 2 moved as one body. The undoped stacks' and crystalline oxides' values were calculated beforehand in our DFT code, with the same PAW files. A threshold shift is the vacuum step of a blank, which is the same stack with a layer of HfO₂, less this stack's. The learned potential is poor for open 4f shells, so it melted La in place of Pr, and only the DFT relaxation tells the two apart. There Pr is trivalent, with its 4f electrons held in the core, so their levels are left out of the gap.", "check_against_measurements": "This method missed its check: for six elements, differences between mean shifts were 0.32 V off, where 0.25 was allowed and predicting no change gives 0.44. That supports a large change's direction, and not its size. The other quantities are unchecked. No measured shift was compared for Li. No measured shift was compared for Pr.", "limits": "There is no silicon channel, gate metal or fixed charge, and the layer was put at the interface by hand. The potentials have no explicit long-range electrostatics. PET-MAD's energies favour large dipoles more than r²SCAN's do, so it probably exaggerates differences between layers. The slab's free faces can set its gap. The melt's height is fixed by an assumed volume for each oxide, which the added thickness mostly repeats.", "note": "This is one small glass. Its step scatters from glass to glass by 0.6 to 1.2 V, depending on the layer, so only the mean of many is a prediction. A state's shares are as our DFT code divides it among the atoms, and another division would give other shares.", "caution": "Some of these results are doubtful; see the notes after them.", "zero_of_the_shifts": "The blank only adds HfO₂ to HfO₂, which should shift nothing, yet its vacuum step lies 0.26 ± 0.05 V from that of the stack with no layer, for an unknown cause. So the zero of these shifts is unsure by about that much, and those from the blank were mostly more negative than the measured ones.", "threshold_shift_of_all_cells_V": {"mean": -0.906, "standard_error": 0.068, "cells": 128, "mean_from_the_stack_with_no_layer": -0.641}, "r2SCAN": {"vacuum_step_hafnia_less_silica_eV": -0.164, "slab_gap_eV": 4.155, "highest_filled_state_shares": {"O": 0.93, "Si": 0.0, "Hf": 0.06, "Li": 0.0, "Pr": 0.0}, "lowest_empty_state_shares": {"O": 0.45, "Si": 0.01, "Hf": 0.41, "Li": 0.03, "Pr": 0.11}, "threshold_shift_V": -0.29, "largest_force_left_eV_per_angstrom": 0.086, "dopants": {"Li": {"effective_coordination_number": 3.51, "oxygen_bond_angstrom": 1.962, "share_of_its_oxygens_on_Si": 0.85, "share_of_its_oxygens_on_Hf": 0.3}, "Pr": {"effective_coordination_number": 5.26, "oxygen_bond_angstrom": 2.409, "share_of_its_oxygens_on_Si": 0.42, "share_of_its_oxygens_on_Hf": 0.75}}, "Si_O_Si_bridges": 41, "oxygens_on_one_Si": 15, "O_O_bonds": 0}, "structure_from_the_learned_potentials": {"cell_angstrom": [10.5, 10.5, 28.0], "elements": "O O Si Si Si O O O Si O O Si O O Si O Si O Si Si O O O O O Si O Si O O O O Si O Si Si O O Si O O O O Si O O O O O O Si O O Si O O O O O O Si O Si O Si Si O O O Si Si O O O O O O O Hf O O Hf O Hf O Hf Hf O Hf O Hf Hf O O Hf O O O Hf O O O O O O Hf O O Hf O O Hf O O Hf O Hf O Hf O Hf Hf Hf O Hf O Hf O O O Hf O O O O O O O O O Hf O O Hf Li O O Li Li Pr Li O Li O O Li O Pr", "tags": "11100011100110011011101000011110000000100010011110101111001111101011100022111121112122111221121122212221122111211111211112212211121212112211111211111111111111", "positions_angstrom": [[5.284, 8.433, 10.413], [9.89, 1.038, 10.282], [1.023, 6.608, 11.228], [5.177, 0.056, 6.929], [10.236, 8.836, 7.315], [8.065, 0.122, 8.628], [3.406, 0.157, 13.642], [3.536, 10.485, 10.162], [4.38, 10.436, 14.869], [1.141, 4.42, 7.708], [4.697, 5.555, 5.748], [0.431, 4.173, 13.258], [0.243, 2.889, 12.092], [2.021, 5.082, 5.344], [1.091, 3.98, 6.142], [2.026, 7.714, 11.732], [5.776, 7.591, 11.746], [6.965, 6.523, 6.892], [9.194, 10.207, 9.694], [4.66, 3.972, 9.291], [9.66, 8.566, 15.457], [5.476, 10.496, 8.492], [8.206, 6.917, 9.266], [4.266, 1.364, 6.53], [8.49, 2.088, 6.899], [3.159, 6.142, 5.874], [2.283, 10.496, 5.558], [5.182, 10.06, 10.054], [1.099, 5.14, 12.003], [1.924, 2.018, 10.483], [4.946, 6.208, 12.062], [9.384, 10.019, 6.519], [2.674, 8.983, 6.072], [4.204, 9.258, 6.649], [2.622, 1.268, 6.542], [8.585, 3.684, 6.555], [8.774, 4.814, 7.736], [2.877, 6.382, 7.461], [2.988, 1.358, 9.455], [6.706, 0.15, 6.322], [2.934, 7.616, 5.19], [1.292, 8.655, 6.904], [0.878, 0.23, 12.212], [8.154, 0.487, 7.05], [1.854, 2.555, 5.964], [8.511, 9.188, 10.777], [3.202, 4.708, 9.458], [4.323, 8.834, 15.324], [5.444, 4.053, 10.703], [9.471, 7.399, 7.122], [3.291, 3.848, 14.395], [7.084, 4.106, 5.964], [7.319, 7.052, 11.623], [0.558, 1.525, 11.338], [5.969, 0.37, 11.153], [5.762, 8.456, 13.082], [10.009, 3.853, 5.709], [5.543, 4.683, 8.112], [5.869, 0.463, 14.368], [1.198, 6.266, 9.605], [8.558, 7.525, 10.718], [4.74, 7.021, 17.211], [7.423, 0.165, 14.851], [2.164, 1.002, 8.102], [5.237, 4.614, 12.219], [2.068, 5.464, 8.524], [9.524, 3.599, 14.009], [4.189, 2.416, 9.137], [8.42, 10.329, 13.653], [8.352, 6.4, 7.754], [6.032, 5.204, 6.638], [10.206, 9.215, 8.895], [9.255, 3.504, 21.165], [1.749, 10.364, 20.546], [9.999, 1.987, 19.115], [7.911, 5.594, 15.356], [7.412, 7.091, 17.427], [2.104, 3.671, 17.024], [3.192, 8.765, 20.995], [7.545, 4.636, 19.149], [7.397, 3.592, 16.744], [0.582, 7.162, 15.383], [9.834, 8.848, 22.81], [5.771, 3.8, 19.904], [1.78, 1.77, 22.471], [2.961, 1.728, 20.808], [8.776, 8.734, 17.338], [4.916, 5.893, 19.899], [7.718, 3.739, 14.706], [4.009, 3.546, 20.961], [8.567, 1.585, 20.961], [0.565, 0.172, 18.768], [1.781, 10.18, 17.262], [6.691, 4.921, 21.706], [5.916, 0.198, 19.82], [2.018, 7.092, 16.916], [9.646, 7.198, 20.924], [7.093, 7.911, 22.736], [5.817, 6.785, 21.785], [4.035, 2.79, 15.336], [9.76, 10.34, 20.67], [1.385, 3.72, 20.672], [1.861, 8.816, 22.625], [6.668, 2.354, 20.895], [7.269, 9.48, 15.984], [0.506, 7.091, 22.385], [1.603, 6.98, 20.686], [2.096, 1.886, 18.865], [5.962, 7.639, 18.824], [2.276, 5.327, 18.904], [1.772, 5.195, 22.694], [3.668, 2.271, 17.36], [1.559, 8.573, 14.479], [9.902, 3.662, 17.128], [8.552, 1.988, 17.448], [7.517, 9.136, 19.04], [8.6, 5.408, 20.926], [4.681, 1.753, 19.114], [0.813, 3.645, 18.669], [4.686, 3.99, 17.893], [0.899, 7.009, 18.737], [2.904, 5.341, 20.986], [0.392, 3.553, 22.366], [6.414, 4.214, 13.243], [8.262, 8.708, 21.331], [9.776, 1.588, 22.653], [3.41, 9.008, 17.217], [10.098, 5.306, 19.184], [7.401, 1.281, 18.798], [7.26, 0.001, 21.329], [3.484, 5.445, 17.183], [9.796, 5.379, 22.706], [10.389, 8.744, 18.676], [5.277, 8.556, 20.548], [7.312, 7.022, 20.336], [2.758, 8.295, 19.064], [3.822, 6.931, 22.046], [4.188, 0.189, 21.233], [7.96, 1.601, 15.455], [9.962, 6.74, 17.158], [8.464, 5.251, 17.441], [9.588, 0.227, 17.195], [5.058, 9.468, 18.275], [0.568, 10.438, 22.259], [0.654, 3.921, 15.708], [3.864, 3.922, 12.819], [1.717, 3.428, 14.114], [7.315, 10.012, 12.168], [2.302, 3.835, 11.271], [0.323, 10.406, 14.466], [2.051, 9.496, 11.285], [9.94, 7.033, 11.338], [3.017, 8.481, 13.368], [3.492, 5.305, 15.141], [0.42, 5.514, 14.37], [4.886, 0.8, 12.584], [4.05, 0.497, 16.388], [6.244, 7.389, 15.148]]}, "structure_after_r2SCAN": {"cell_angstrom": [10.5, 10.5, 28.0], "elements": "O O Si Si Si O O O Si O O Si O O Si O Si O Si Si O O O O O Si O Si O O O O Si O Si Si O O Si O O O O Si O O O O O O Si O O Si O O O O O O Si O Si O Si Si O O O Si Si O O O O O O O Hf O O Hf O Hf O Hf Hf O Hf O Hf Hf O O Hf O O O Hf O O O O O O Hf O O Hf O O Hf O O Hf O Hf O Hf O Hf Hf Hf O Hf O Hf O O O Hf O O O O O O O O O Hf O O Hf Li O O Li Li Pr Li O Li O O Li O Pr", "tags": "11100011100110011011101000011110000000100010011110101111001111101011100022111121112122111221121122212221122111211111211112212211121212112211111211111111111111", "positions_angstrom": [[5.275, 8.484, 10.379], [9.872, 1.066, 10.226], [1.015, 6.757, 11.166], [5.177, 0.056, 6.929], [10.236, 8.836, 7.315], [8.065, 0.122, 8.628], [3.233, 0.164, 13.234], [3.527, 10.541, 10.178], [4.027, 10.514, 14.589], [1.141, 4.42, 7.708], [4.697, 5.555, 5.748], [0.273, 4.348, 13.074], [0.05, 3.188, 11.804], [2.021, 5.082, 5.344], [1.091, 3.98, 6.142], [1.921, 7.922, 11.725], [5.757, 7.671, 11.718], [6.965, 6.523, 6.892], [9.198, 10.213, 9.684], [4.635, 3.985, 9.274], [9.21, 8.714, 15.306], [5.476, 10.496, 8.492], [8.166, 6.945, 9.245], [4.266, 1.364, 6.53], [8.49, 2.088, 6.899], [3.159, 6.142, 5.874], [2.283, 10.496, 5.558], [5.149, 10.108, 10.046], [1.142, 5.306, 11.935], [1.865, 2.031, 10.509], [4.87, 6.328, 12.069], [9.384, 10.019, 6.519], [2.674, 8.983, 6.072], [4.204, 9.258, 6.649], [2.622, 1.268, 6.542], [8.585, 3.684, 6.555], [8.774, 4.814, 7.736], [2.877, 6.382, 7.461], [2.938, 1.382, 9.479], [6.706, 0.15, 6.322], [2.934, 7.616, 5.19], [1.292, 8.655, 6.904], [0.616, 0.586, 12.425], [8.154, 0.487, 7.05], [1.854, 2.555, 5.964], [8.491, 9.215, 10.772], [3.179, 4.712, 9.457], [3.969, 8.928, 15.076], [5.423, 4.15, 10.668], [9.471, 7.399, 7.122], [3.084, 4.03, 14.235], [7.084, 4.106, 5.964], [7.271, 7.061, 11.58], [0.414, 1.706, 11.322], [5.96, 0.448, 11.099], [5.811, 8.582, 13.021], [10.009, 3.853, 5.709], [5.543, 4.683, 8.112], [5.514, 0.644, 14.219], [1.231, 6.364, 9.557], [8.516, 7.553, 10.695], [4.322, 7.192, 17.02], [7.043, 0.351, 14.726], [2.164, 1.002, 8.102], [5.118, 4.721, 12.151], [2.068, 5.464, 8.524], [9.412, 3.667, 13.897], [4.149, 2.436, 9.145], [8.139, 10.572, 13.602], [8.352, 6.4, 7.754], [6.032, 5.204, 6.638], [10.206, 9.215, 8.895], [8.78, 3.71, 20.968], [1.274, 10.57, 20.349], [9.553, 2.202, 18.938], [7.691, 5.771, 15.192], [6.994, 7.268, 17.27], [1.722, 3.842, 16.801], [2.716, 8.97, 20.798], [7.096, 4.819, 18.973], [7.016, 3.812, 16.58], [0.14, 7.328, 15.205], [9.358, 9.054, 22.613], [5.317, 4.016, 19.743], [1.304, 1.975, 22.274], [2.485, 1.934, 20.611], [8.333, 8.922, 17.188], [4.444, 6.118, 19.702], [7.58, 3.893, 14.581], [3.533, 3.752, 20.764], [8.091, 1.791, 20.764], [0.114, 0.378, 18.587], [1.286, 10.378, 17.038], [6.215, 5.126, 21.509], [5.438, 0.375, 19.624], [1.611, 7.244, 16.714], [9.17, 7.404, 20.727], [6.617, 8.117, 22.539], [5.342, 6.99, 21.588], [3.786, 2.982, 15.211], [9.285, 10.545, 20.473], [0.909, 3.926, 20.475], [1.385, 9.022, 22.428], [6.192, 2.56, 20.714], [6.85, 9.66, 15.841], [0.031, 7.296, 22.188], [1.128, 7.186, 20.489], [1.643, 2.08, 18.658], [5.482, 7.837, 18.633], [1.825, 5.513, 18.701], [1.297, 5.401, 22.497], [3.264, 2.423, 17.14], [1.219, 8.771, 14.478], [9.509, 3.844, 16.917], [8.105, 2.205, 17.324], [7.04, 9.338, 18.847], [8.124, 5.614, 20.729], [4.215, 1.9, 18.892], [0.399, 3.842, 18.457], [4.25, 4.165, 17.744], [0.481, 7.216, 18.534], [2.428, 5.546, 20.789], [-0.084, 3.758, 22.169], [6.267, 4.286, 13.173], [7.787, 8.913, 21.134], [9.3, 1.793, 22.456], [2.93, 9.173, 16.944], [9.639, 5.491, 18.992], [6.953, 1.466, 18.645], [6.784, 0.207, 21.132], [3.078, 5.609, 16.999], [9.321, 5.584, 22.509], [9.949, 8.944, 18.5], [4.801, 8.762, 20.351], [6.833, 7.229, 20.14], [2.288, 8.519, 18.844], [3.346, 7.137, 21.849], [3.712, 0.394, 21.036], [7.555, 1.794, 15.344], [9.571, 6.924, 16.989], [8.082, 5.448, 17.306], [9.137, 0.428, 17.017], [4.567, 9.656, 18.035], [0.092, 10.643, 22.062], [0.274, 4.034, 15.475], [3.72, 4.044, 12.688], [1.527, 3.599, 13.939], [7.254, 10.074, 12.086], [2.209, 3.91, 11.224], [-0.119, 10.613, 14.573], [2.108, 9.898, 11.883], [9.903, 7.065, 11.287], [2.694, 8.279, 13.443], [3.274, 5.497, 14.952], [0.14, 5.699, 14.145], [4.783, 0.961, 12.404], [3.498, 0.616, 16.045], [5.908, 7.478, 15.056]]}, "notes_on_the_results": {"known_limit": "Where our DFT code holds a lanthanide's 4f shell in the core, it uses pslibrary's PAW files with an added f projector. That projector was set by agreement with VASP, so a repeat in VASP isn't wholly independent. "}, "run_times": ["melt and quench of 2 cells with the learned potential PET-MAD, 64 runs (158 atoms): 2,025 to 6,160 s each on 4 vCPUs (AMD EPYC, Intel Xeon).", "r²SCAN relaxation in our DFT code, 128 runs (158 atoms): 114 to 981 s each on 16 vCPUs (AMD EPYC, Intel Xeon).", "HSE06 single point in our DFT code, 4 runs (158 atoms): 711 to 928 s each on 16 vCPUs (Intel Xeon)."]}